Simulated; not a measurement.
{"formula": "YAlGeO5", "space_group": "Pbam", "property": "vacancy", "of": {"defect": "Y vacancy", "charge": 0}, "method": {"name": "r²SCAN supercell, relaxed in a fixed cell", "program": "dft", "known_error": "In 25 pure metals the vacancy's energy was 0.3 eV from the measured one on average and up to 1.1 eV off, and five vacancies other than O's in compounds with a gap were 0.2 to 1.1 eV too low; no alloy or metallic compound was checked, and of magnetic compounds only two oxides, whose O vacancies were 0.3 and 0.9 eV too high."}, "notes": ["It is in a supercell of 128 atoms that repeats every 11.2 Å.", "In the compound the chemical potential of Y is at most its element's, and wherever it is lower, the vacancy costs less by as much.", "Only the neutral defect was calculated, though in a crystal with a gap a charged one may cost less.", "The remaining notes are on the crystal's structure and ground state.", "The gap in r²SCAN is typically 20 to 30% too narrow, by our tests."], "caution": "Some of these results are doubtful; see the notes after them.", "structure": {"cell": {"a": 7.242, "b": 8.335, "c": 5.611}, "sites": [["Y", "4g", 0.1427, 0.3261, 0], ["Al", "4e", 0, 0, 0.2497], ["Ge", "4h", 0.1194, 0.6441, 0.5], ["O", "4f", 0, 0.5, 0.2861], ["O", "4g", 0.1614, 0.0534, 0], ["O", "4h", 0.1542, 0.0693, 0.5], ["O", "8i", 0.1058, 0.7875, 0.2545]], "relaxed_in": "r²SCAN", "starting_structure": "a calculated one from the Materials Project"}, "values": {"formation_energy_with_its_atom_put_in_its_element_eV": 14.73, "the_same_with_no_atom_moved_eV": 16.34, "element_as": "hcp Y (space group P6_3/mmc, ferromagnetic in r²SCAN, unlike the real metal; the moments lower that metal by about 40 meV per Y atom)", "change_of_net_moment_muB": 1.0}, "ground_state": {"method": "r²SCAN", "program": "dft", "energy_above_hull_meV_per_atom": 0, "magnetic_order": "none"}, "notes_on_the_results": {"notes": ["Relaxing moves the nearest atoms: 8 O by between 1.17 Å inwards and 0.29 Å outwards. That counts only the distance from the site, and the whole move is up to 1.89 Å. The distances that shorten by 0.4 Å or more, to under 3.6 Å, are 1 O–O from 2.96 to 1.36 Å, 1 O–Y from 4.08 to 3.36 Å, 1 Al–O from 3.63 to 2.87 Å, 1 Al–O from 4.71 to 2.96 Å, 1 Ge–O from 4.65 to 3.35 Å, 1 O–O from 3.21 to 2.42 Å and 9 more, which may include new bonds.", "The crystal's gap in r²SCAN is 4.83 eV, and the vacancy leaves 3.0 electrons in it, about 0.6 eV above the valence band, and 1.0 empty states in it, about 1.9 eV above the valence band. Further empty levels lie down to about 0.1 eV under the conduction band, and further filled levels lie up to about 0.1 eV above the valence band.", "Many real oxides, nitrides and halides trap a hole on one or two anions beside a cation's vacancy, and a functional without exact exchange tends to spread it. So such a vacancy's empty levels may lie much deeper in the gap, and nothing here shows that it is a shallow acceptor.", "A learned potential (PET-OMat) gave DFT its first guess, and found no other low minimum by pushing the atoms around this vacancy. Eight further starting structures for DFT had a new bond between two of the vacancy's anions, or one anion moved into the empty site. One of the second kind gave the lowest form. Also relaxed: the same site from its first guess, 0.03 eV higher (its largest move is O's 0.27 Å); the same site from a starting structure with an anion in the empty site, 0.09 eV higher (its largest move is O's 1.95 Å, its shortest new contact is O–O at 1.37 Å and its highest filled level lies about 0.8 eV above the valence band); the same site from a starting structure with bonded anions, 0.60 eV higher (its largest move is O's 1.15 Å, its shortest new contact is O–O at 1.53 Å and its highest filled level lies about 0.5 eV above the valence band); the same site from a starting structure with an anion in the empty site, 0.98 eV higher; the same site from a starting structure with bonded anions, 1.03 eV higher; the same site from a starting structure with bonded anions, 1.80 eV higher."]}, "run_times": {"this_property": ["The learned potential PET-OMat, relaxations of a supercell with a vacancy (127 atoms, 1 defect position): 2.2 min on 16 vCPUs (AMD EPYC).", "r²SCAN relaxation in a fixed cell, 19 runs (4 k-points): from 42 s (128 atoms, 6 steps) to 3.8 min (127 atoms, spin-polarised, 19 steps) on 16 vCPUs (AMD EPYC), summing to 31 min.", "r²SCAN single point, 25 runs (127 atoms, spin-polarised): from 40 s (4 k-points) to 3.2 min (16 k-points) on 16 vCPUs, summing to 28 min.", "r²SCAN single point, 2 runs (32 atoms): 12 s (16 k-points) and 24 s (64 k-points) on 4 vCPUs (AMD EPYC).", "Together these used 16 vCPU-hours.", "Its runs, timed or not, include those on the perfect crystal, but not any shared ones behind its element's energy."]}}